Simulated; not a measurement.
{"material": "Fm-3m Ag(111) on Pm-3m HfIr₃(111)", "family": "joints between two conductors", "design": {"substrate": "HfIr3", "film": "Ag", "fit": 1}, "method": "One abrupt interface between two stoichiometric slabs in vacuum, at 0 K, with the film strained to the substrate. Indices are on the axes of each space group's standard setting. Each crystal was relaxed beforehand in r²SCAN+rVV10 in VASP. The learned potential PET-MAD ranked its faces and endings, and with D3 chose the arrangement, and but for magnetic metals and some other magnets set the film's thinning and inner displacements and each slab's far face, which DFT holds as they are. r²SCAN+rVV10 in our DFT code (PAW, 480 eV, dipole correction) relaxed up to 6 Å on each side of the interface, and the same atoms of each slab alone, for up to three pairs of endings. The values are those of the pair with the highest work of separation less the cost of its two cuts, which is the potential's less what the bare slabs gain in DFT.", "check_against_measurements": {"summary": "The works were compared with published values for 30 pairs. The 6 pairs of solid elements, whose values rest on estimated surface energies, were 0.27 J/m² off (root mean square), but the 24 of a metal on a carbide, nitride or boride, mostly measured as liquid drops and then raised by 28% (the median by which the solid metals' calculated surface energies exceed their liquids' measured surface tensions), were 1.3 J/m² too high on average, and their differences hardly beat predicting none (1.15 against 1.26 J/m²). The work functions of 41 faces, nearly all of elements, were 0.31 eV off, and 0.11 eV too low on average. Works between other compounds, and the distance, are unchecked. About a fifth of the library was added after this comparison: most of its magnets, ordered alloys and semimetals, every crystal of over 24 atoms, and those with Pr, Nd or a noble gas.", "properties": {"work of separation": {"bar": "missed, with an error in a change of 1.18 J/m², against a bar of 0.45 and 1.44 for predicting no change", "least_change_taken_as_resolved": "1.45 J/m²"}, "contact potential": {"bar": "missed, with an error in a change of 0.41 eV, against a bar of 0.30 and 0.82 for predicting no change", "least_change_taken_as_resolved": "0.45 eV"}}}, "warnings": ["Nothing tests how far the two crystals would react in time, or whether this interface could be grown. Other faces, endings or oxygen contents can give very different values."], "substrate": {"formula": "HfIr3", "space_group": "Pm-3m", "lattice_lengths_A": [3.926, 3.926, 3.926], "face": "(111)", "cells_in_the_ending": 1, "outer_planes_before_relaxing": "HfIr₃, HfIr₃ at 2.3 Å", "on_the_relaxed_bare_face": "each element's outermost atom lies at a depth of 0.0 Å for Hf and 0.1 Å for Ir", "bare_work_function_eV": 4.92}, "film": {"formula": "Ag", "space_group": "Fm-3m", "lattice_lengths_A": [4.083, 4.083, 4.083], "face": "(111)", "cells_in_the_ending": 1, "outer_planes_before_relaxing": "Ag, Ag at 2.4 Å", "note": "The lattice lengths are the unstrained crystal's, and the bare levels the strained film's.", "bare_work_function_eV": 4.69}, "fit": "4 cells of Ag(111) on 1 of HfIr₃(111), with [01-1] along [10-1], in 26.7 Å² and 44 atoms; the film is strained by −3.8% and −3.8% in the plane and +3.2% along its normal", "values": {"work_of_separation_J_per_m2": 3.22, "shortest_distance_across_A": 2.85, "contact_potential_eV": -0.23}, "standard_errors": {}, "definitions": {"work_of_separation_J_per_m2": "The energy to part the interface into two relaxed slabs, with the film still strained.", "shortest_distance_across_A": "The shortest distance between an atom of the substrate and one of the film.", "contact_potential_eV": "The film's work function less the substrate's, on the bare faces that join."}, "search": ["the learned potential PET-MAD, with D3's dispersion, relaxed 32 placings, and has a work of separation of 3.51 J/m² for this one", "HfIr₃ ends, before relaxing and in one cell of its face, in HfIr₃, HfIr₃ at 2.3 Å"], "other_endings": [], "bonding": "shortest distance across 2.85 Å (Ag–Ir, the film's atom first); contacts within 1.17 times their covalent radii and 0.7 Å of both atoms' shortest: Ag–Ir 33.7 per nm² at 2.85–2.92 Å, Ag–Hf 11.2 per nm² at 2.97 Å", "structure": {"cell_A": [[5.552, 0.0, 0.0], [-2.776, 4.808, 0.0], [0.0, 0.0, 38.4]], "symbols": "Hf Ir Ir Ir Hf Ir Ir Ir Hf Ir Ir Ir Hf Ir Ir Ir Hf Ir Ir Ir Hf Ir Ir Ir Ag Ag Ag Ag Ag Ag Ag Ag Ag Ag Ag Ag Ag Ag Ag Ag Ag Ag Ag Ag", "substrate_atoms": 24, "positions_from_the_learned_potential_A": [[2.78, 1.6, 7.55], [-1.39, 4.0, 7.52], [0.0, 1.6, 7.52], [1.38, 4.0, 7.52], [-0.01, 3.21, 9.72], [4.16, 0.8, 9.74], [2.77, 3.2, 9.74], [1.39, 0.81, 9.74], [0.0, -0.0, 12.01], [1.39, 2.4, 12.01], [2.78, -0.0, 12.01], [-1.39, 2.4, 12.01], [2.77, 1.61, 14.26], [-1.39, 4.0, 14.29], [-0.0, 1.6, 14.29], [1.39, 4.01, 14.29], [-0.0, 3.21, 16.56], [4.16, 0.8, 16.55], [2.78, 3.2, 16.55], [1.39, 0.8, 16.55], [0.0, 0.0, 18.73], [1.4, 2.4, 18.8], [2.78, 0.01, 18.8], [4.16, 2.4, 18.79], [-1.39, 4.02, 30.88], [2.78, 3.22, 28.43], [-1.39, 2.42, 26.01], [-1.38, 4.0, 23.58], [2.78, 3.2, 21.21], [2.78, 1.62, 30.88], [1.39, 0.81, 28.43], [2.77, 0.01, 26.01], [2.78, 1.6, 23.62], [1.4, 0.8, 21.21], [1.39, 4.02, 30.88], [0.0, 3.22, 28.43], [1.38, 2.42, 26.01], [1.39, 4.0, 23.58], [0.01, 3.2, 21.13], [-0.0, 1.62, 30.88], [4.16, 0.81, 28.43], [-0.0, 0.01, 26.01], [0.01, 1.6, 23.59], [4.16, 0.8, 21.21]], "relaxed_positions_A": [[2.78, 1.6, 7.55], [-1.39, 4.0, 7.52], [0.0, 1.6, 7.52], [1.38, 4.0, 7.52], [-0.01, 3.21, 9.72], [4.16, 0.8, 9.74], [2.77, 3.2, 9.74], [1.39, 0.81, 9.74], [0.0, 0.0, 12.01], [1.39, 2.4, 12.01], [2.78, 0.0, 12.01], [-1.39, 2.4, 12.01], [2.78, 1.6, 14.26], [-1.38, 4.01, 14.29], [0.0, 1.6, 14.28], [1.39, 4.0, 14.28], [0.01, 3.2, 16.55], [4.17, 0.8, 16.55], [2.78, 3.2, 16.55], [1.39, 0.8, 16.55], [0.01, -0.0, 18.72], [1.4, 2.4, 18.78], [2.78, -0.01, 18.8], [4.18, 2.4, 18.8], [-1.36, 4.0, 30.92], [2.8, 3.19, 28.47], [-1.36, 2.39, 26.05], [-1.37, 4.0, 23.62], [2.79, 3.2, 21.22], [2.8, 1.59, 30.92], [1.42, 0.79, 28.47], [2.8, -0.01, 26.05], [2.79, 1.59, 23.66], [1.4, 0.8, 21.22], [1.42, 4.0, 30.92], [0.03, 3.19, 28.47], [1.41, 2.39, 26.05], [1.4, 4.0, 23.62], [0.01, 3.2, 21.16], [0.03, 1.59, 30.92], [4.19, 0.79, 28.47], [0.02, -0.01, 26.05], [0.02, 1.6, 23.63], [4.17, 0.8, 21.22]], "largest_force_eV_per_A": 0.011}, "run_times": ["structure search with the learned potential PET-MAD and D3 (44 atoms): 83 s on 16 vCPUs (AMD EPYC).", "r²SCAN+rVV10 relaxation of a slab in our DFT code, 3 runs (20 to 44 atoms): 24 to 174 s each on 16 vCPUs (AMD EPYC).", "r²SCAN+rVV10 single point of a slab in our DFT code, 3 runs (20 to 44 atoms): 27 to 159 s each on 16 vCPUs (AMD EPYC)."]}